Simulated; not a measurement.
{"material": "amorphous Fe₆₂P₁₇Co₁₄Ni₇", "nominal_atomic_percent": {"Co": 14.0, "Fe": 62.0, "Ni": 7.0, "P": 17.0}, "how_its_cells_were_made": "The learned potential PET-OMat-S 1.0 cooled 4 melts of about 100 atoms (starting temperature 1500 to 1800 K) at 17 to 20 K/ps, with its pressure corrected to DFT's, to 45% of their starting temperature, and then to 300 K in a few ps. VASP, in r²SCAN at one k-point, with collinear spin from a ferromagnetic start, then relaxed each glass's atoms and volume at 0 K. So fast a quench leaves more disorder than a real glass has, and the composition may really crystallise or unmix.", "cell": "Number 3 of 4. One cell's values scatter about the glass's.", "atoms_in_the_cell": {"Co": 14, "Fe": 61, "Ni": 7, "P": 16}, "structure": {"method": "A learned potential's quench, relaxed in r²SCAN by VASP.", "cubic_cell_side_angstrom": 10.491, "positions_angstrom": {"Co": [[9.28, 0.14, 3.15], [6.07, 1.87, 4.53], [3.32, 3.72, 2.65], [6.71, 8.31, 9.49], [1.45, 7.97, 8.36], [4.98, 3.16, 6.41], [10.16, 3.04, 7.8], [3.84, 0.5, 9.98], [7.11, 9.0, 2.81], [8.45, 9.98, 0.8], [0.38, 3.57, 10.34], [10.34, 9.5, 7.92], [1.67, 10.02, 9.85], [2.84, 10.38, 7.82]], "Fe": [[3.37, 2.79, 0.42], [6.86, 3.13, 8.05], [0.63, 5.48, 8.54], [3.84, 7.16, 0.92], [7.7, 9.19, 7.06], [8.33, 5.29, 4.74], [7.7, 0.32, 4.81], [6.79, 4.87, 2.43], [5.29, 9.82, 8.04], [5.72, 4.25, 4.46], [6.12, 7.05, 1.57], [2.42, 4.1, 7.12], [1.49, 5.1, 3.28], [6.37, 1.02, 6.77], [6.33, 6.72, 4.27], [10.24, 6.56, 3.76], [9.75, 9.97, 5.71], [4.06, 5.91, 3.08], [5.08, 0.1, 3.32], [9.33, 4.46, 1.99], [8.3, 7.19, 0.41], [2.28, 5.22, 0.92], [5.47, 2.86, 2.33], [8.52, 2.96, 9.65], [8.7, 1.12, 7.45], [10.34, 8.63, 10.37], [1.53, 2.86, 4.92], [5.85, 2.75, 10.27], [4.57, 8.27, 2.98], [4.22, 0.23, 5.88], [10.04, 0.91, 9.53], [8.07, 2.79, 3.5], [0.88, 2.99, 2.23], [3.22, 6.23, 8.94], [3.77, 2.08, 4.39], [4.57, 1.89, 8.31], [7.12, 0.87, 2.1], [5.96, 9.2, 5.31], [3.55, 8.2, 6.98], [0.51, 8.86, 4.04], [6.89, 0.7, 9.35], [7.81, 3.06, 5.87], [2.83, 9.72, 3.92], [9.2, 7.24, 8.57], [0.44, 5.07, 5.8], [2.76, 1.28, 2.34], [3.84, 8.58, 9.42], [5.69, 7.24, 7.59], [3.19, 9.49, 1.35], [8.47, 8.23, 4.59], [0.12, 6.25, 1.01], [8.92, 5.02, 7.34], [10.24, 7.41, 6.28], [4.87, 4.51, 8.56], [2.2, 7.08, 4.71], [0.76, 0.99, 6.95], [0.72, 10.21, 1.74], [4.15, 5.71, 6.35], [1.79, 7.61, 2.37], [9.56, 8.36, 2.2], [5.69, 9.39, 0.83]], "Ni": [[4.83, 4.85, 0.8], [7.19, 5.47, 9.14], [6.52, 5.13, 6.6], [1.56, 9.19, 6.14], [9.42, 1.81, 1.25], [9.79, 1.82, 5.15], [1.95, 2.03, 8.86]], "P": [[1.31, 1.53, 0.44], [7.81, 6.93, 6.45], [3.24, 4.38, 4.81], [4.42, 7.6, 5.07], [8.54, 9.55, 9.15], [1.94, 6.43, 6.9], [8.12, 6.67, 2.74], [2.85, 1.91, 6.65], [2.39, 4.14, 9.36], [4.88, 1.0, 1.25], [9.28, 5.17, 9.88], [7.56, 3.04, 1.26], [5.38, 6.52, 9.86], [0.94, 0.71, 3.95], [10.05, 3.84, 4.13], [1.86, 7.56, 10.47]]}}, "density": {"method": "The volume that VASP's r²SCAN gave after the learned potential's quench.", "known_error": "Against 31 measured amorphous metals it was 3% high on average, and its root-mean-square error in a change was 9%.", "g_per_cm3": 7.39}}